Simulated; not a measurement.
{"formula": "K3PmDy2Se6", "space_group": "C2/m", "property": "refractive index and optical absorption", "method": {"name": "r²SCAN+rVV10 by independent particles, moved to HSE06's gap, without excitons, local fields, phonons or spin–orbit coupling", "program": "our DFT code", "known_error": "We have no test with 4f electrons held in the core, and in our tests on 54 other crystals with direct gaps over 1.2 eV, it missed the refractive index measured below the gap by 3% on average."}, "notes": ["The 4f electrons of Pm and Dy are held in the core, so every transition from or to them is missing, and the real crystal can absorb light below these onsets.", "The onsets share the error of HSE06's gap. In our tests on six semiconductors with 4f electrons in the core, HSE06's gap was narrower than the measured one, mostly an edge of absorption, by 0.35 eV on average and by up to 0.6.", "Coordinates of k are in the reciprocal axes of the conventional cell.", "The remaining notes are on the crystal's structure and ground state.", "Pm and Dy are calculated as trivalent, with their 4f electrons held in the core, so those moments and levels are left out. Their PAW files are pslibrary's, regenerated with an added f projector that was set by agreement with VASP.", "The gap in r²SCAN+rVV10 is usually too narrow, but the 4f levels that are left out, above all Pr's and Tb's, can really lie inside a wide gap, and make the real one narrower still."], "values": {"refractive_index_at_long_wavelengths": 2.29, "electronic_permittivity": 5.22, "refractive_index_at_589_nm": 2.43, "refractive_index_at_589_nm_by_polarisation": {"perpendicular to the ab plane": 2.31, "along b": 2.49, "along a": 2.49}, "birefringence_at_long_wavelengths": 0.131, "birefringence_at_589_nm": 0.181, "abbe_number": 11, "onset_of_direct_absorption_at_1_per_μm_eV": 3.42, "onset_above_band_gap_eV": 0.74, "onset_of_direct_absorption_at_10_per_μm_eV": 3.54, "direct_absorption_at_589_nm_per_μm": 0, "efficiency_of_an_ideal_solar_cell_0.5_μm_thick_by_direct_absorption_percent": 1.3}, "structure": {"cell": {"a": 7.283, "b": 12.617, "c": 7.938, "beta": 107.82}, "sites": [["K", "2a", 0, 0, 0], ["K", "4g", 0, 0.3348, 0], ["Pm", "2d", 0, 0.5, 0.5], ["Dy", "4h", 0, 0.1669, 0.5], ["Se", "4i", 0.2296, 0, 0.7089], ["Se", "8j", 0.2399, 0.33, 0.7094]], "relaxed_in": "r²SCAN+rVV10", "starting_structure": "a calculated one from the Alexandria database"}, "ground_state": {"method": "r²SCAN+rVV10", "program": "our DFT code", "energy_above_hull_meV_per_atom": 2, "magnetic_order_without_4f_moments": "none"}, "notes_on_the_results": {"notes": ["Every transition is moved up by 0.51 eV, which makes the least direct gap 3.18 eV, as in HSE06. The band gap in HSE06 is 2.68 eV, and without phonons nothing is absorbed between the two.", "The transition across r²SCAN+rVV10's least direct gap, at a point near k = (0, 0.85, 0), is forbidden or nearly so: its Kane energy 2|p|²/m is under 0.01 eV. The first transition at that point whose mean Kane energy is 1 eV or more lies 0.43 eV higher.", "Some polarisation reaches 1 per μm at 3.41 eV, and at 3.51 eV all of them do, a spread of 0.10 eV. The first polarisation lies along a and the last perpendicular to the ab plane, 87° apart.", "Up to 10 eV, the mean ε₂, smoothed by 0.1 eV, has peaks of 9.3 at 4.0 eV, 8.0 at 6.5 eV and 8.2 at 7.6 eV.", "Sunlight (AM1.5G) offers 4.2 mA/cm² above the band gap of 2.68 eV, of which a film 500 nm thick on a mirror, with no reflection at its front, absorbs 0.6 by direct transitions. With only the radiative loss of a perfect absorber with that gap, a film's efficiency would be 1.3%. With so indirect a gap a real film also absorbs with a phonon's help, as silicon does, and could be far more efficient."]}, "run_times": {"this_property": ["Our DFT code, HSE06 single point with band energies (12 atoms, 30 k-points, bands at 6 k-points): 7.0 min on 16 vCPUs (Intel Xeon).", "Our DFT code, r²SCAN+rVV10 single point with independent-particle optics (12 atoms, 60 k-points, 30-point k-mesh for the optics, 155 bands, k·p interpolation between the k-points): 3.1 min on 4 vCPUs (Intel Xeon).", "Our DFT code, r²SCAN+rVV10 single point with independent-particle optics (12 atoms, 60 k-points, 1 k-point for the optics, 42 empty bands): 63 s on 4 vCPUs (Intel Xeon).", "Together these used 2.1 vCPU-hours."]}}